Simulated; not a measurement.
{"formula": "YNi2Ga3", "space_group": "P6/mmm", "property": "orbital make-up of the electronic states", "method": {"name": "r²SCAN, with Löwdin's projections of the states", "program": "our DFT code", "known_error": "In our tests on 61 crystals, our DFT code and VASP agreed within 0.05 eV on a centre and 1 point on a share nine times in ten, but another choice of orbitals often changes a share by 10 to 60% of itself, and typically moves a centre by 0.1 eV, or by 0.3 for an early metal's d and 0.7 for a metal's p."}, "notes": ["Our DFT code projects the states on free atoms' orbitals, made orthogonal by Löwdin's method, and our own script averages over energy, so counts and shares are approximate.", "A shell's centre is the mean energy of the middle 80% of its filled states, over all its element's atoms, and its marks are the means around their 10% and 90% points. Its count includes its share of the bonds, so a formally empty shell has one too.", "Energies are from the Fermi level, and states are counted down to −12 eV, or −17 for Y 4d, Ga 4s and Ga 4p. A shell may have gaps between its marks, so its centre is a mean and needn't be a level. Weight in a distant band can pull a mark far out, and the centre too.", "Densities of states are of both spins, and are converged to about 5%, except beside narrow peaks and in dips. Those at the Fermi level are averaged over about 0.1 eV, so beside a steep edge they take in its tail.", "The rest of the states lies in shells that aren't named, such as most elements' outer s, or in no orbital, as between the atoms. Most metals' empty p shells aren't projected on, so their neighbours' counts and shares take in part of that weight.", "The d shell of Y is wide enough to take in part of the neighbours' states, so its weight in the filled states and at the Fermi level can be too high."], "structure": {"cell": {"a": 5.181, "c": 3.966}, "sites": [["Y", "1a", 0, 0, 0], ["Ni", "2c", "1/3", "2/3", 0], ["Ga", "3g", 0.5, 0, 0.5]], "relaxed_in": "r²SCAN", "starting_structure": "a calculated one from the Alexandria database"}, "values": {"filled_shells": {"Y 4d": {"electrons_per_atom": 2.1, "centre_eV": -2.4, "lower_mark_eV": -6.9, "upper_mark_eV": -0.3}, "Ni 3d": {"electrons_per_atom": 8.9, "centre_eV": -1.91, "lower_mark_eV": -3.1, "upper_mark_eV": -0.8}, "Ga 4s": {"electrons_per_atom": 1.0, "centre_eV": -7.26, "lower_mark_eV": -10.4, "upper_mark_eV": -3.3}, "Ga 4p": {"electrons_per_atom": 2.4, "centre_eV": -3.75, "lower_mark_eV": -8.5, "upper_mark_eV": -0.7}}, "states_at_the_fermi_level_per_eV_per_atom": 0.43, "mean_states_per_eV_per_atom_in_ranges_from_the_fermi_level": {"−1.5 to 0 eV": 0.87, "−0.3 to 0 eV": 0.53, "0 to 0.3 eV": 0.38, "0 to 1.5 eV": 0.28}, "shares_at_the_fermi_level_percent": {"Ni 3d": 42, "Ga 4p": 31, "Y 4d": 20, "Ga 4s": 2, "the rest": 4}, "states_at_the_fermi_level_per_eV_per_atom_of_its_element": {"Y 4d": 0.51, "Ni 3d": 0.54, "Ga 4s": 0.02, "Ga 4p": 0.27}}, "ground_state": {"method": "r²SCAN", "program": "our DFT code", "energy_above_hull_meV_per_atom": 6, "magnetic_order": "none"}, "notes_on_the_results": {"notes": ["Within 1.5 eV of the Fermi level the density of states, per eV and atom and averaged over about 0.1 eV, is highest (1.65) at the lower end of that range. Within 1.5 eV of the Fermi level it is lowest (0.22) at +0.90 eV."]}, "run_times": {"this_property": ["Our DFT code, r²SCAN single point with density of states (6 atoms, 576 k-points, 3,825-point k-mesh for the density of states): 29 s on 4 vCPUs (AMD EPYC)."]}}